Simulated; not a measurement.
{"formula": "Ba2CuO3", "space_group": "Immm", "property": "thermal expansion", "method": {"name": "the quasi-harmonic approximation to first order (Grüneisen's relation), by finite displacements in r²SCAN", "program": "Our DFT code for the forces and stresses, with our own scripts for the phonons and their sums", "known_error": "In our test of r²SCAN on 31 insulators without moments, mostly simple and all bonded in three dimensions, the mean coefficient near 300 K was typically 9% from the measured one, and nine in ten were within 20%, while the seven whose axes were compared, all uniaxial, were typically 1 × 10⁻⁶/K off along an axis and 4 at worst, which a crystal that expands more may exceed."}, "notes": ["The phonons are frozen waves at 10 special wavevectors, in supercells of up to 36 atoms, with the crystal pulled and pushed by up to 0.8%.", "The modes and the stiffness are kept as at 0 K, so above 300 K a real crystal's coefficient usually rises further than these do.", "The full quasi-harmonic approximation, which lets the crystal soften as it swells, tends to overshoot in insulators. Here the full approximation takes each frequency as a straight line in the strain. In our test on seven cubic crystals, a fifth to a third of its rise over the first-order value came from that simplification.", "The listed modes are at the volume of 0 K, and their Grüneisen parameters are for pressure from all sides. A single mode's is less sure than a group's, above all at a low frequency.", "Left out are defects, melting and other changes of phase, and any anharmonicity beyond the modes' shift with strain.", "The spins are held in their order of 0 K at every temperature, so the change of volume as that order is lost, as in Invar, is left out too, as is their heat capacity.", "Heat's excitation of an ion's low-lying d or f levels isn't calculated, so where such levels are unequally filled the axes can be far off.", "A mean coefficient is over the directions, and at one temperature unless a range is named. The bulk moduli are Reuss's bound. Those at 0 and 300 K are the static lattice's at those temperatures' volumes, so they have only the softening that comes from swelling. The modes are grouped by frequency, and their Grüneisen parameters are weighted by heat capacity. Those, the thermal pressures and any compliances are at the volume of 0 K with zero-point motion, and the mean coefficient is the thermal pressure over three times the modulus there.", "Wavevectors q are in the reciprocal axes of the conventional cell.", "The remaining notes are on the crystal's structure and ground state.", "r²SCAN can choose the wrong magnetic order, or give one to a crystal that really has none."], "caution": "Some of these results are doubtful; see the notes after them.", "structure": {"cell": {"a": 3.802, "b": 4.105, "c": 13.091}, "sites": [["Ba", "4i", 0, 0, 0.3544], ["Cu", "2a", 0, 0, 0], ["O", "2d", 0.5, 0, 0.5], ["O", "4i", 0, 0, 0.1469]], "relaxed_in": "r²SCAN", "starting_structure": "a calculated one from the Materials Project"}, "values": {"mean_linear_expansion_at_300_K_1e-6_per_K": 12.8, "expansion_by_axis_at_300_K_1e-6_per_K": {"a": 11.4, "b": 19.2, "c": 7.6}, "thermal_pressure_by_axis_at_300_K_MPa_per_K": {"a": 3.1, "b": 4.0, "c": 3.1}, "compliances_at_0_K_per_TPa": {"S11": 9.92, "S22": 8.88, "S33": 8.49, "S12": -2.65, "S13": -2.84, "S23": -2.51}, "mean_linear_expansion_by_temperature_1e-6_per_K": {"100 K": 7.5, "200 K": 11.4, "300 K": 12.8, "400 K": 13.3, "500 K": 13.6, "700 K": 13.9, "1000 K": null, "1300 K": null}, "mean_linear_expansion_from_300_to_1000_K_1e-6_per_K": null, "fully_quasi_harmonic_expansion_at_300_K_1e-6_per_K": 13.8, "mean_gruneisen_parameter_at_300_K": 1.58, "mean_frequency_by_half_of_the_modes_cm-1": {"lower": 120, "upper": 330}, "gruneisen_parameter_by_half_of_the_modes": {"lower": 1.6, "upper": 1.6}, "part_of_mean_expansion_by_half_of_the_modes_1e-6_per_K": {"lower": 6.8, "upper": 6.0}, "thermal_pressure_at_300_K_MPa_per_K": 3.4, "zero_point_swelling_percent_of_volume": 0.65, "volume_at_300_K_Å3_per_atom": 17.26, "density_at_300_K_g_per_cm3": 6.19, "static_bulk_modulus_GPa": 91, "bulk_modulus_at_0_K_GPa": 89, "bulk_modulus_at_300_K_GPa": 86, "heat_capacity_at_constant_pressure_at_300_K_J_per_K_mol_atoms": 22.6, "specific_heat_at_300_K_J_per_g_K": 0.351, "calculated_wavevectors": [{"at": "q = (1/6, 1/6, 1/3)", "percent_of_zone": 14.8, "modes_as_cm-1_and_gruneisen_parameter": [[52, 1.6], [53, 0.4], [89, 1.8], [92, 1.9], [100, 1.6], [126, 1.3], [146, 2.2], [163, 2.0], [175, 1.24], [203, 2.08], [229, 1.68], [276, 1.58], [286, 2.09], [341, 1.73], [359, 1.08], [393, 1.13], [445, 1.2], [478, 0.97]]}, {"at": "q = (1/6, 1/6, 1)", "percent_of_zone": 7.4, "modes_as_cm-1_and_gruneisen_parameter": [[70, 2.8], [77, 0.9], [78, 0.4], [81, 1.6], [118, 2.2], [127, 1.4], [145, 1.9], [156, 1.8], [167, 1.2], [206, 2.12], [235, 1.61], [279, 1.54], [283, 2.79], [307, 1.28], [373, 1.24], [384, 1.11], [446, 1.25], [501, 0.88]]}, {"at": "q = (1/6, 1/2, 1/3)", "percent_of_zone": 14.8, "modes_as_cm-1_and_gruneisen_parameter": [[84, 1.8], [84, 1.7], [94, 2.5], [101, 1.7], [122, 1.2], [133, 0.9], [144, 2.2], [193, 1.27], [205, 2.2], [207, 1.99], [213, 4.6], [232, 2.2], [258, 1.76], [268, 0.96], [374, 1.06], [408, 1.05], [447, 1.05], [468, 1.06]]}, {"at": "q = (1/6, 1/2, 0)", "percent_of_zone": 7.4, "modes_as_cm-1_and_gruneisen_parameter": [[83, 1.8], [84, 1.9], [93, 2.4], [102, 1.5], [122, 1.3], [133, 0.9], [144, 2.2], [194, 1.21], [205, 2.17], [206, 2.08], [217, 4.38], [232, 2.16], [258, 1.77], [268, 1.02], [375, 1.07], [411, 1.02], [444, 1.09], [470, 1.04]]}, {"at": "q = (1/6, 1/6, 0)", "percent_of_zone": 7.4, "modes_as_cm-1_and_gruneisen_parameter": [[48, 0.4], [49, 0.4], [85, 2.2], [90, 1.9], [103, 1.6], [127, 1.4], [147, 2.1], [164, 2.1], [175, 1.13], [204, 2.02], [226, 1.72], [276, 1.57], [286, 2.0], [351, 1.38], [366, 1.6], [391, 0.98], [452, 1.18], [458, 1.0]]}, {"at": "q = (1/6, 1/6, 2/3)", "percent_of_zone": 14.8, "modes_as_cm-1_and_gruneisen_parameter": [[62, 2.4], [65, 0.5], [84, 1.7], [91, 1.2], [108, 2.0], [127, 1.2], [145, 2.2], [158, 1.8], [172, 1.28], [204, 2.14], [233, 1.63], [277, 1.63], [285, 2.4], [316, 1.49], [366, 1.16], [389, 1.16], [445, 1.23], [496, 0.91]]}, {"at": "q = (1/2, 1/6, 1/3)", "percent_of_zone": 14.8, "modes_as_cm-1_and_gruneisen_parameter": [[83, 1.2], [86, 2.1], [94, 1.9], [99, 0.3], [113, 1.7], [134, 1.3], [157, 1.4], [163, 1.3], [169, 2.0], [254, 1.68], [273, 2.16], [290, 1.71], [295, 1.9], [352, 1.05], [358, 1.04], [369, 1.26], [440, 1.22], [466, 1.08]]}, {"at": "q = (1/2, 1/6, 0)", "percent_of_zone": 7.4, "modes_as_cm-1_and_gruneisen_parameter": [[85, 1.6], [85, 2.1], [93, 2.0], [101, 0.6], [116, 1.2], [131, 1.3], [154, 1.5], [167, 2.0], [167, 1.3], [254, 1.69], [280, 1.48], [283, 2.84], [294, 1.44], [345, 1.03], [358, 1.03], [377, 1.31], [444, 1.18], [462, 1.09]]}, {"at": "q = (1/2, 1/2, 0)", "percent_of_zone": 3.7, "modes_as_cm-1_and_gruneisen_parameter": [[89, -0.5], [97, 1.6], [104, 1.2], [114, 0.7], [127, 1.3], [131, 2.1], [140, 2.4], [186, 1.13], [198, 1.67], [200, 2.59], [209, 4.8], [227, 1.82], [262, 0.64], [293, 1.4], [319, 0.86], [366, 0.95], [429, 1.12], [452, 1.1]]}, {"at": "q = (1/2, 1/2, 1/3)", "percent_of_zone": 7.4, "modes_as_cm-1_and_gruneisen_parameter": [[91, -0.6], [98, 1.7], [102, 1.2], [112, 0.3], [126, 1.8], [131, 1.7], [140, 2.4], [183, 1.31], [200, 2.02], [201, 2.03], [212, 4.76], [225, 1.97], [262, 0.63], [293, 1.33], [319, 0.86], [366, 0.95], [426, 1.12], [455, 1.1]]}]}, "ground_state": {"method": "r²SCAN", "program": "our DFT code", "energy_above_hull_meV_per_atom": 0, "magnetic_order": "antiferromagnetic"}, "notes_on_the_results": {"notes": ["As a check, a set that samples the zone more coarsely (2 special wavevectors, in supercells of up to 48 atoms) gives a mean coefficient of 12.9 × 10⁻⁶/K and a mean Grüneisen parameter of 1.60, both at 300 K. Along an axis the two sets' coefficients differ by up to 0.9 × 10⁻⁶/K. Both sets were chosen by the learned potential PET-OMat, which gives 19.6 × 10⁻⁶/K for the mean coefficient at 300 K, on a structure that the potential relaxed and DFT didn't.", "By 1000 K its length along an axis has changed by over 1.7%, beyond which this first-order theory isn't trusted. At face value, and if the crystal stays solid, its mean coefficients in 10⁻⁶/K are 14.0 at 1000 K, 14.1 at 1300 K and an average of 13.7 from 300 to 1000 K, none of which is counted as a result.", "In the coarser set of wavevectors, the Grüneisen parameters of the groups of modes differ by up to 0.05, and their mean frequencies by up to 1%.", "Modes with a negative Grüneisen parameter cancel under 1% of what the rest adds to the mean coefficient. In the coarser set that share is 0%.", "In DFT the crystal has no imaginary mode at the wavevectors that were calculated for these numbers, near the volume that zero-point motion gives it. It is stable throughout the zone in the learned potential PET-OMat, on a structure that the potential relaxed and DFT didn't.", "A separate calculation of its harmonic spectrum, by frozen waves, found no imaginary mode at its own wavevectors.", "The remaining notes are on the crystal's structure and ground state.", "An estimate puts this formula's other structure higher. It rests on a stored DFT result in VASP's r²SCAN, shifted by a fit to the scale of our DFT code's r²SCAN. Only the shift depends on a structure that a learned potential relaxed.", "Without a U, the gap in r²SCAN of a compound with moments on an open d shell can be several times too narrow."]}, "run_times": {"this_property": ["The learned potential PET-OMat, relaxation, and quasi-harmonic phonons in supercells (6-atom unit cell): 57 s on 4 vCPUs (Intel Xeon).", "Our DFT code, r²SCAN single point, 22 runs (12 atoms, 108 k-points, spin-polarised): 13 to 25 s each on 4 vCPUs (AMD EPYC), summing to 6.5 min.", "Our DFT code, r²SCAN single point, 516 runs (spin-polarised): from 16 s (12 atoms, 120 k-points) to 1.7 min (36 atoms, 48 k-points) on 16 vCPUs, summing to 8.3 h.", "Together these used 134 vCPU-hours."]}}